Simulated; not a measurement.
{"formula": "SiC", "crystal": "4H-SiC", "space_group": "P6_3mc", "property": "how much a point defect lowers the lattice thermal conductivity", "of": {"defect": "Se on C's site", "site": "2b (0.3333, 0.6667, 0.4381)", "charge": 2, "unpaired_electrons": 0, "guest's_distance_from_that_site_in_r²SCAN_Å": 0.01, "masses_amu": {"Se": 79.0, "C": 12.0}, "1e20_per_cm3_as_percent_of_the_atoms": 0.1}, "series": ["Defects on C's site in 4H-SiC, at a charge of +2, as scatterers of heat", "Se on C's site in 4H-SiC, at each charge, as a scatterer of heat", "Se on C's site in different crystals, at a charge of +2, as a scatterer of heat"], "method": {"programs": "VASP 6.6.1 for the forces, phono3py 4.13 for three-phonon scattering and the Boltzmann equation, FourPhonon 1.3 for four-phonon scattering, and our own scripts for the sum over the three lowest branches, isotope scattering (by Tamura's formula), relaxations, force constants and T-matrix", "steps": ["The defect's spin and starting structure were taken from a separate search of ours in VASP, among several structures.", "It was relaxed in r²SCAN in supercells of 72 and 256 sites, and from r²SCAN's structure in HSE06 and in PBEsol in 72, each at that method's own lattice constants, in a uniform background charge. Since one k-point can distort a defect in the small supercell, r²SCAN relaxed it there with 3 symmetric ones, and the force that one alone then leaves was taken out of the other two methods' relaxations. Its distances and stretching constants are given for the large supercell in r²SCAN, and for the small one in the other two.", "In each of those, force constants were calculated for the guest and its first neighbours, and for any far-moved or spin-bearing atoms and their neighbours, by moves of ±0.02 Å, with symmetry used for equivalent atoms. In r²SCAN's small supercell that was done for the nearest 17 atoms, out to about the second neighbours, and every method takes the outer ones' part from there. HSE06 and PBEsol take the change from the small supercell to the large one from r²SCAN. Further out, to about 8 Å, the change in the force constants comes from the defect's strain and the pure crystal's third-order constants.", "Each phonon's rate of scattering is the T-matrix's, which holds to all orders for one defect in an endless crystal (after Mingo and others, 2010). It's averaged over the defect's orientations, multiplied by the concentration, and added to the phonon's other rates. A rate that is given for a frequency is a weighted mean over the phonons within about 12% of it, each scaled to it as the fourth power (or within about 20% and as the square, for the pure crystal's). So near a sharp resonance it can be far from the rate at that very frequency. Mass and bonds interfere, so their separate parts don't add up to the whole. A resonance here is a frequency at which one scattering channel's phase shift rises through an odd multiple of π/2, where that channel scatters as strongly as it can. It may be sharp or very broad, and is counted only if the shift goes on by at least 0.1π before it falls back. The shifts are found with the crystal's spectrum smoothed over about 0.2% of its highest frequency, so a resonance that needs a sharper feature of that spectrum, such as a flat band's edge, isn't counted. In 200 tests on coarser grids of frequencies and wavevectors, 96% gave the same result within 3%. In the others the lowest resonance moved by up to 60%, or was found on only one grid.", "The pure crystal was relaxed in each method, at 0 K and with no thermal expansion. HSE06's was relaxed in r²SCAN with the hybrid's change in the forces and stress added, as found in a supercell of 72 atoms.", "Its harmonic force constants come from moving each atom by ±0.02 Å, in r²SCAN in a supercell of 256 atoms. HSE06's and PBEsol's are those, plus the method's own difference from r²SCAN in 72 atoms. Each supercell has one k-point, away from Γ, and a cutoff of 420 eV. The dipoles' long-range part has VASP's Born charges in PBEsol, and the electronic permittivity in r²SCAN from our DFT code. It's multiplied by 1.02 in HSE06 and 0.92 in PBEsol, as fitted to their distant force constants.", "Its third- and fourth-order constants were fitted to the forces in small, randomly shaken supercells, in r²SCAN and in PBEsol. HSE06 has no fit of its own. It takes r²SCAN's, with the third order multiplied by 1.03, the ratio of the two methods' cubic forces in one shaken supercell.", "The conductivity is the lattice's alone, with three-phonon, four-phonon and natural isotope scattering, and is a mean over directions unless one is named. Relaxation times were summed over a mesh of 3,703 wavevectors, except in the three lowest branches, which our own script summed over 6,000 distinct ones that crowd towards Γ. There the three- and four-phonon rates are interpolated, with the three-phonon ones near Γ calculated on meshes two and four times as fine. For longer waves than were calculated, both are taken to fall as the square of the frequency. What the full solution of the Boltzmann equation adds to the relaxation times' result was taken from a mesh of 1,125 wavevectors, and the tunnelling between branches was added."], "known_error": "This method missed our pass mark against measurements at 300 K. For 11 impurities that give few free carriers, r²SCAN's added thermal resistivity is typically off by a factor of 1.6, either way, where the mark was 1.5. The worst three are off by 2.5 to 3, and the conductivity itself typically by 22%. Of 21 pairs of their samples that differ clearly, 15 are in the right order. A twelfth impurity gave no result. It's much worse for dopants that give free carriers. For five in Si, 3C-SiC and GaN, the measured added resistivity is typically four times r²SCAN's, and can be far more, probably because the carriers' own scattering is left out. So these values aren't those of a crystal with that many free carriers. The change in the force constants is cut off beyond the nearest atoms, in every method alike. Against r²SCAN's own forces for a frozen sound wave, on ten dopants, that put the bonds' part of the scattering off by about 10% in the middle of the acoustic band, and by a typical factor of 1.5 (2.7 at worst) at the lowest frequencies tested, either way. Against published calculations of 12 defects, r²SCAN's added resistivity is within 40% for nine. For three shallow dopants it's about two to four times smaller than theirs, which we haven't explained."}, "results": {"r²SCAN": {"mean_conductivity_at_300_K_without_free_carriers_W_per_m_K": {"pure": 412, "1e17 per cm³": 410, "1e18 per cm³": 392, "1e19 per cm³": 312, "1e20 per cm³": 166, "1e21 per cm³": 58.5}, "defects_per_cm3_that_lower_it_by": {"a tenth": 2.5e+18, "half": 5.4e+19}, "with_1e20_defects_per_cm3": {"fall_at_300_K_percent": 60, "added_thermal_resistivity_at_300_K_m_K_per_kW": 3.6, "conductivity_at_300_K_with_part_of_the_scattering_W_per_m_K": {"the change of mass alone": 180, "the change of the bonds alone": 298}, "other_conductivities_W_per_m_K": {"across c, at 300 K": {"pure": 438, "with_defects": 170}, "along c, at 300 K": {"pure": 360, "with_defects": 159}, "at 200 K": {"pure": 898, "with_defects": 269}, "at 400 K": {"pure": 260, "with_defects": 124}, "at 600 K": {"pure": 150, "with_defects": 85.9}, "with boundaries that limit free paths to 20 nm, at 300 K": {"pure": 32.1, "with_defects": 24.3}, "with boundaries that limit free paths to 100 nm, at 300 K": {"pure": 93.8, "with_defects": 49.9}, "with boundaries that limit free paths to 1000 nm, at 300 K": {"pure": 233, "with_defects": 84.8}}, "below_which_half_of_the_heat_is_carried_by_relaxation_times_at_300_K": {"frequency_THz": {"pure": 5.1}, "free_path_nm": {"pure": 700}}, "mean_scattering_rates_of_phonons_at_300_K_per_ns": {"2 THz": {"by_the_defects": 0.57, "by_their_mass_alone": 0.47, "by_their_bonds_alone": 0.051, "in_the_pure_crystal": 1.9}, "3 THz": {"by_the_defects": 4.2, "by_their_mass_alone": 3.1, "by_their_bonds_alone": 0.28, "in_the_pure_crystal": 6.6}, "4 THz": {"by_the_defects": 29, "by_their_mass_alone": 15, "by_their_bonds_alone": 0.94, "in_the_pure_crystal": 6.6}, "6 THz": {"by_the_defects": 300, "by_their_mass_alone": 250, "by_their_bonds_alone": 7.3, "in_the_pure_crystal": 22}, "8 THz": {"by_the_defects": 96, "by_their_mass_alone": 110, "by_their_bonds_alone": 89, "in_the_pure_crystal": 30}, "12 THz": {"by_the_defects": 100, "by_their_mass_alone": 65, "by_their_bonds_alone": 64, "in_the_pure_crystal": 100}}}, "lowest_resonance": {"frequency_THz": 5.5}, "the_guest's_neighbours": [{"to": "3 Si", "distance_Å": 2.24, "stretching_constant_eV_per_Å2": 10.9}, {"to": "1 Si", "distance_Å": 2.26, "stretching_constant_eV_per_Å2": 10.1}], "C's_neighbours_in_the_pure_crystal": [{"to": "3 Si", "distance_Å": 1.88, "stretching_constant_eV_per_Å2": 10.3}, {"to": "1 Si", "distance_Å": 1.89, "stretching_constant_eV_per_Å2": 9.6}], "principal_stiffnesses_against_moving_that_atom_alone_eV_per_Å2": {"Se": [21.9, 22.2, 22.2], "C in the pure crystal": [25.0, 25.5, 25.5]}}, "HSE06": {"mean_conductivity_at_300_K_without_free_carriers_W_per_m_K": {"pure": 454, "1e17 per cm³": 451, "1e18 per cm³": 427, "1e19 per cm³": 333, "1e20 per cm³": 173, "1e21 per cm³": 60.2}, "defects_per_cm3_that_lower_it_by": {"a tenth": 2e+18, "half": 4.7e+19}, "with_1e20_defects_per_cm3": {"fall_at_300_K_percent": 62, "added_thermal_resistivity_at_300_K_m_K_per_kW": 3.6, "conductivity_at_300_K_with_part_of_the_scattering_W_per_m_K": {"the change of mass alone": 190, "the change of the bonds alone": 319}, "other_conductivities_W_per_m_K": {"across c, at 300 K": {"pure": 482, "with_defects": 177}, "along c, at 300 K": {"pure": 396, "with_defects": 166}, "at 200 K": {"pure": 973, "with_defects": 275}, "at 400 K": {"pure": 287, "with_defects": 130}, "at 600 K": {"pure": 165, "with_defects": 90.7}, "with boundaries that limit free paths to 20 nm, at 300 K": {"pure": 33.0, "with_defects": 24.9}, "with boundaries that limit free paths to 100 nm, at 300 K": {"pure": 98.2, "with_defects": 51.5}, "with boundaries that limit free paths to 1000 nm, at 300 K": {"pure": 251, "with_defects": 87.3}}, "below_which_half_of_the_heat_is_carried_by_relaxation_times_at_300_K": {"frequency_THz": {"pure": 5.1}, "free_path_nm": {"pure": 820}}, "mean_scattering_rates_of_phonons_at_300_K_per_ns": {"2 THz": {"by_the_defects": 0.59, "by_their_mass_alone": 0.47, "by_their_bonds_alone": 0.056, "in_the_pure_crystal": 1.8}, "3 THz": {"by_the_defects": 4.4, "by_their_mass_alone": 3.1, "by_their_bonds_alone": 0.3, "in_the_pure_crystal": 6.0}, "4 THz": {"by_the_defects": 32, "by_their_mass_alone": 15, "by_their_bonds_alone": 1.0, "in_the_pure_crystal": 5.9}, "6 THz": {"by_the_defects": 280, "by_their_mass_alone": 240, "by_their_bonds_alone": 8.4, "in_the_pure_crystal": 20}, "8 THz": {"by_the_defects": 97, "by_their_mass_alone": 110, "by_their_bonds_alone": 100, "in_the_pure_crystal": 30}, "12 THz": {"by_the_defects": 100, "by_their_mass_alone": 64, "by_their_bonds_alone": 65, "in_the_pure_crystal": 91}}}, "lowest_resonance": {"frequency_THz": 5.4}, "the_guest's_neighbours": [{"to": "3 Si", "distance_Å": 2.22, "stretching_constant_eV_per_Å2": 12.2}, {"to": "1 Si", "distance_Å": 2.24, "stretching_constant_eV_per_Å2": 10.9}], "C's_neighbours_in_the_pure_crystal": [{"to": "3 Si", "distance_Å": 1.88, "stretching_constant_eV_per_Å2": 10.8}, {"to": "1 Si", "distance_Å": 1.89, "stretching_constant_eV_per_Å2": 10.1}], "principal_stiffnesses_against_moving_that_atom_alone_eV_per_Å2": {"Se": [22.3, 22.6, 22.6], "C in the pure crystal": [25.8, 26.3, 26.3]}}, "PBEsol": {"mean_conductivity_at_300_K_without_free_carriers_W_per_m_K": {"pure": 415, "1e17 per cm³": 411, "1e18 per cm³": 387, "1e19 per cm³": 300, "1e20 per cm³": 158, "1e21 per cm³": 55.7}, "defects_per_cm3_that_lower_it_by": {"a tenth": 1.7e+18, "half": 4.6e+19}, "with_1e20_defects_per_cm3": {"fall_at_300_K_percent": 62, "added_thermal_resistivity_at_300_K_m_K_per_kW": 3.9, "conductivity_at_300_K_with_part_of_the_scattering_W_per_m_K": {"the change of mass alone": 174, "the change of the bonds alone": 291}, "other_conductivities_W_per_m_K": {"across c, at 300 K": {"pure": 440, "with_defects": 162}, "along c, at 300 K": {"pure": 363, "with_defects": 151}, "at 200 K": {"pure": 888, "with_defects": 250}, "at 400 K": {"pure": 262, "with_defects": 119}, "at 600 K": {"pure": 151, "with_defects": 82.3}, "with boundaries that limit free paths to 20 nm, at 300 K": {"pure": 31.6, "with_defects": 23.9}, "with boundaries that limit free paths to 100 nm, at 300 K": {"pure": 92.0, "with_defects": 49.0}, "with boundaries that limit free paths to 1000 nm, at 300 K": {"pure": 230, "with_defects": 82.1}}, "below_which_half_of_the_heat_is_carried_by_relaxation_times_at_300_K": {"frequency_THz": {"pure": 4.9}, "free_path_nm": {"pure": 850}}, "mean_scattering_rates_of_phonons_at_300_K_per_ns": {"2 THz": {"by_the_defects": 0.71, "by_their_mass_alone": 0.55, "by_their_bonds_alone": 0.07, "in_the_pure_crystal": 2.2}, "3 THz": {"by_the_defects": 5.9, "by_their_mass_alone": 3.7, "by_their_bonds_alone": 0.37, "in_the_pure_crystal": 6.0}, "4 THz": {"by_the_defects": 56, "by_their_mass_alone": 19, "by_their_bonds_alone": 1.3, "in_the_pure_crystal": 5.8}, "6 THz": {"by_the_defects": 160, "by_their_mass_alone": 270, "by_their_bonds_alone": 13, "in_the_pure_crystal": 23}, "8 THz": {"by_the_defects": 98, "by_their_mass_alone": 85, "by_their_bonds_alone": 120, "in_the_pure_crystal": 35}, "12 THz": {"by_the_defects": 110, "by_their_mass_alone": 69, "by_their_bonds_alone": 56, "in_the_pure_crystal": 100}}}, "lowest_resonance": {"frequency_THz": 5.0}, "the_guest's_neighbours": [{"to": "3 Si", "distance_Å": 2.23, "stretching_constant_eV_per_Å2": 11.5}, {"to": "1 Si", "distance_Å": 2.26, "stretching_constant_eV_per_Å2": 10.3}], "C's_neighbours_in_the_pure_crystal": [{"to": "3 Si", "distance_Å": 1.88, "stretching_constant_eV_per_Å2": 10.4}, {"to": "1 Si", "distance_Å": 1.9, "stretching_constant_eV_per_Å2": 9.7}], "principal_stiffnesses_against_moving_that_atom_alone_eV_per_Å2": {"Se": [20.4, 20.6, 20.6], "C in the pure crystal": [23.9, 24.5, 24.5]}}}, "agreement": "At 300 K, 1e20 of these defects per cm³ lower the mean conductivity by 60% in r²SCAN, 62% in HSE06 and 62% in PBEsol. So the methods agree closely on the added resistivity, whose largest value is 1.10 times the smallest. Beside that of the C that it replaces, the guest's mean stiffness is 13% lower in r²SCAN, 14% lower in HSE06 and 15% lower in PBEsol. In every method the change of mass alone scatters more than that of the bonds. The lowest resonance is at 5.5 THz in r²SCAN, 5.4 THz in HSE06 and 5.0 THz in PBEsol.", "structure": {"host": {"cell_in_Å": {"r²SCAN": {"a": 3.076, "c": 10.071}, "HSE06": {"a": 3.069, "c": 10.048}, "PBEsol": {"a": 3.079, "c": 10.08}}, "sites_in_r²SCAN": [["Si", "2a", 0.0, 0.0, 0.0], ["Si", "2b", 0.3333, 0.6667, 0.25], ["C", "2a", 0.0, 0.0, 0.1874], ["C", "2b", 0.3333, 0.6667, 0.4381]], "starting_structure": "a calculated one from the Alexandria database"}, "the_guest's_place_in_r²SCAN_as_fractions_of_the_cell": [0.333, 0.666, 0.437], "nearby_atoms_in_r²SCAN_in_Å_from_the_guest_with_x_along_a_and_y_in_the_plane_of_a_and_b": [["Se", 0.0, 0.0, 0.0], ["Si", 0.0, -2.11, 0.76], ["Si", -1.82, 1.06, 0.76], ["Si", 1.82, 1.05, 0.76], ["Si", 0.0, 0.0, -2.26], ["C", -1.56, 2.71, 0.01], ["C", 1.56, -2.7, 0.01], ["C", 3.12, 0.0, 0.01], ["C", 1.56, 2.7, 0.01], ["C", -3.12, 0.01, 0.01], ["C", -1.56, -2.7, 0.01], ["C", 0.0, -1.81, -2.57], ["C", 0.0, -1.8, 2.57], ["C", -1.56, 0.9, -2.57], ["C", -1.56, 0.9, 2.57], ["C", 1.56, 0.9, -2.57], ["C", 1.56, 0.9, 2.57]]}, "notes": {"on all the methods": ["These values are for this defect alone, spread at random, with no clusters or precipitates. The higher concentrations may be far more than the crystal can dissolve.", "A charged defect comes with free carriers or with other defects that balance its charge, and their own scattering is left out, as is any heat that carriers conduct. For a shallow dopant, the free carriers can scatter more than the dopant does.", "The charge's pull on the ions is included only within the supercell. In 16 tests in r²SCAN, carrying it on to 11 Å by Coulomb's law typically raised the added resistivity by about 10% (from −4 to +21%), so it's probably a little low here, unless other charges screen that pull. The rates at the lowest frequencies typically rose by half, and at most nearly threefold, while some others fell. In 56 more tests it moved the lowest resonance by over 10% in about a tenth, and at most by a factor of two.", "Spin–orbit coupling is left out.", "In r²SCAN, the added resistivity at 1e20 per cm³ changes by 3.2% without the finest mesh of wavevectors, by relaxation times, and by 0.11% if the second neighbours' own force constants come from the strain alone.", "The pure crystal's own force constants and scattering rates were calculated once beforehand, in 392 core-hours, which the runs below leave out.", "VASP prints its BRMIX warning once in a charged cell's first, rough run, since that starts from neutral atoms' density. That one is harmless."]}, "run_times": ["r²SCAN relaxation in VASP, 2 runs (72 to 256 atoms): 248 to 1,039 s each on 32 vCPUs (AMD EPYC, Intel Xeon).", "r²SCAN relaxation in VASP (72 atoms): 71 s on 16 vCPUs (AMD EPYC).", "r²SCAN force constants in VASP (72 atoms): 918 s on 16 vCPUs (Intel Xeon).", "the change in the force constants, and the supercell's stability, 4 runs: 1 to 3 s each on 4 vCPUs (AMD EPYC, Intel Xeon).", "r²SCAN force constants in VASP, 6 runs (256 atoms): 1,189 to 1,976 s each on 32 vCPUs (AMD EPYC, Intel Xeon).", "the T-matrix, and the Boltzmann equation in phono3py, 3 runs: 245 to 469 s each on 16 vCPUs (AMD EPYC, Intel Xeon).", "the scattering's phase shifts, for any resonances, 3 runs: 74 to 91 s each on 16 vCPUs (AMD EPYC, Intel Xeon).", "HSE06 relaxation in VASP (72 atoms): 276 s on 16 vCPUs (Intel Xeon).", "HSE06 force constants in VASP (72 atoms): 1,148 s on 16 vCPUs (Intel Xeon).", "PBEsol relaxation in VASP (72 atoms): 51 s on 16 vCPUs (Intel Xeon).", "PBEsol force constants in VASP (72 atoms): 544 s on 16 vCPUs (AMD EPYC)."]}